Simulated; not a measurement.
{"formula": "Hf2Ni", "space_group": "I4/mcm", "property": "Bader charges", "method": {"name": "r²SCAN, with Bader's analysis of the density", "program": "our DFT code", "known_error": "In our tests on over 100 crystals, our DFT code's and VASP's mean charges of an element differed by 0.01 e in the median, and by about 0.3 e at most, in perchlorates, where our DFT code's match a calculation with all the electrons."}, "notes": ["A Bader charge is not an oxidation state: in a salt it's usually smaller, and in an alloy it also counts how the atoms share the space.", "Our own script averages the atoms' charges, and gives any maximum of the density on a bond between two like atoms of a non-metal or metalloid to those atoms.", "Electrons between the atoms, as in an electride, count as an atom's unless the density has a maximum there.", "The values leave out spin–orbit coupling."], "caution": "The crystal's structure or ground state is in some doubt; see the notes after the results.", "structure": {"cell": {"a": 6.377, "c": 5.229}, "sites": [["Hf", "8h", 0.165, 0.665, 0], ["Ni", "4a", 0, 0, 0.25]], "relaxed_in": "r²SCAN", "starting_structure": "a measured one from the Crystallography Open Database"}, "values": {"mean_charges_e": {"Hf": 0.78, "Ni": -1.56}, "mean_basin_volumes_Å3": {"Hf": 17.8, "Ni": 17.6}}, "ground_state": {"method": "r²SCAN", "program": "our DFT code", "energy_above_hull_meV_per_atom": 13, "magnetic_order": "none"}, "notes_on_the_results": {"notes": ["The remaining notes are on the crystal's structure and ground state.", "Learned potentials relaxed some other structures of this formula and put them higher, and DFT didn't calculate them, so one may still be lower."]}, "run_times": {"this_property": ["Our DFT code, r²SCAN single point with Bader charges (6 atoms, 864 k-points): 17 s on 4 vCPUs (AMD EPYC)."]}}